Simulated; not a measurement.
{"formula": "Rb2CaSn2S4", "space_group": "C2/m", "property": "relaxed structure and formation energy", "method": {"name": "r²SCAN+rVV10", "program": "dft"}, "notes": ["A learned potential took the relaxation's first steps, and DFT finished it. No distortion of lower symmetry was looked for, except any that an order of spins or orbitals brings, so the crystal may be unstable against one.", "The values with spin–orbit coupling rest on a further run, with no atom moved. All the others leave it out.", "The hull is built from a list of measured and predicted phases of these elements, in the same method. Most of those were relaxed by a learned potential and then loosely by DFT, which in a few left the potential's cell as it was.", "A label such as S1 counts that element's sites, in the structure's order.", "The formation energy is relative to bcc Rb, fcc Ca, grey Sn and orthorhombic S₈.", "Our list of phases has no other structure of this formula, so none was compared.", "The gap in r²SCAN+rVV10 is typically 20 to 30% too narrow, by our tests."], "structure": {"cell": {"a": 17.164, "b": 4.036, "c": 8.418, "beta": 118.05}, "sites": [["Rb", "4i", 0.1137, 0, 0.5399], ["Ca", "2a", 0, 0, 0], ["Sn", "4i", 0.3066, 0, 0.9453], ["S", "4i", 0.1814, 0, 0.2433], ["S", "4i", 0.4603, 0, 0.1979]], "relaxed_in": "r²SCAN+rVV10", "before_relaxation": {"source": "a calculated one from the Alexandria database", "space_group": "C2/m", "cell": {"a": 17.691, "b": 4.103, "c": 8.503, "beta": 117.64}, "sites": [["Rb", "4i", 0.116, 0, 0.5419], ["Ca", "2a", 0, 0, 0], ["Sn", "4i", 0.3118, 0, 0.9516], ["S", "4i", 0.1773, 0, 0.2361], ["S", "4i", 0.463, 0, 0.1993]]}}, "values": {"formation_energy_eV_per_atom": -1.27, "energy_above_hull_meV_per_atom": 33, "cohesive_energy_eV_per_atom": 3.84, "band_gap_eV": 1.12, "gap_is_direct": false, "least_direct_gap_eV": 1.22, "density_g_per_cm3": 3.72, "volume_Å3_per_atom": 28.59, "magnetic_order": "none", "formation_energy_with_spin_orbit_eV_per_atom": -1.267, "band_gap_with_spin_orbit_eV": 1.1, "least_direct_gap_with_spin_orbit_eV": 1.2, "dimensions_of_bonding": 3, "is_polar": false, "nearest_neighbours_Å": {"Sn–S": 2.49, "Ca–S": 2.81, "Rb–S": 3.21}, "neighbours": {"Rb": "7 S at 3.21 to 3.71 Å, 1 Sn at 3.46 Å and 1 Rb at 3.64 Å", "Ca": "6 S (2 at 2.81 and 4 at 2.89 Å) [CaS₆ octahedron, angles 87 to 93°]", "Sn": "3 S (1 at 2.49 and 2 at 2.63 Å) and 2 Sn at 3.22 Å [SnS₃, with angles of 99 and 100°]", "S1": "2 Sn at 2.63 Å, 1 Ca at 2.81 Å and 3 Rb (1 at 3.21 and 2 at 3.71 Å)", "S2": "1 Sn at 2.49 Å, 2 Ca at 2.89 Å and 4 Rb (2 at 3.49 and 2 at 3.63 Å)"}, "shortest_distances_of_other_pairs_Å": {"Ca–Sn": 3.72}, "lowest_mixture_of_other_formulas": [{"formula": "Rb3SnS3", "space_group": "P2_1/c", "share_of_atoms": 0.518, "formation_energy_eV_per_atom": -1.224, "structure_is_by_analogy": true}, {"formula": "CaS", "space_group": "Fm-3m", "share_of_atoms": 0.222, "formation_energy_eV_per_atom": -2.485, "structure_is_from": "the Materials Project"}, {"formula": "SnS", "space_group": "Pnma", "share_of_atoms": 0.222, "formation_energy_eV_per_atom": -0.522, "structure_is_from": "the Materials Project"}, {"formula": "Sn", "share_of_atoms": 0.037}], "energy_above_that_mixture_meV_per_atom": 33}, "notes_on_the_results": {"notes": ["Through its 6 S, Ca shares edges with 2 Ca and 4 Sn. Through its 3 S, Sn shares edges with 2 Ca, and corners with 2 Sn (Sn–S–Sn 100°). That count leaves out Rb.", "No moments survive from a start with parallel spins.", "The band gap is indirect, from a point near k = (0.13, 0.1, 0.12) to a point near k = (0.39, 0, −0.09). At their nearest, the two edges' k-points lie 0.22 Å⁻¹ apart. The least direct gap lies at Γ. Here k is in the reciprocal axes of the conventional cell."], "on_the_method": {"known_error": "On compounds with a large volume per atom in our tests, it missed measured formation enthalpies by 0.06 eV per atom and volumes by 1.7% on average. Its competing phases and elements may have used any of our builds. Put on one zero, their energies agreed within 0.13 meV per atom in nine of ten, but about one magnetic run in fifty ended in another state."}}, "run_times": {"relaxation_and_ground_state": ["The learned potential PET-MAD, first guess at the structure, which DFT may not use (9 atoms): 11 s on 4 vCPUs (AMD EPYC).", "r²SCAN+rVV10 single point, 3 runs (9 atoms): from 4 s (24 k-points) to 10 s (40 k-points, spin-polarised) on 4 vCPUs, summing to 23 s.", "r²SCAN+rVV10 relaxation (9 atoms, 40 k-points, 7 steps): 6 s on 16 vCPUs (AMD EPYC).", "r²SCAN+rVV10 single point with band energies (9 atoms, 40 k-points, bands at 86 k-points): 6 s on 16 vCPUs (AMD EPYC).", "r²SCAN+rVV10 single point with band energies, 3 runs (9 atoms, 40 k-points): from 5 s (bands at 26 k-points) to 8 s (bands at 35 k-points) on 4 vCPUs, summing to 19 s.", "r²SCAN+rVV10+SOC single point with band energies (9 atoms, 24 k-points, bands at 13 k-points): 7 s on 16 vCPUs (Intel Xeon).", "Together these used 8.6 vCPU-minutes."]}}